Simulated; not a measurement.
{"formula": "Sc4Ag3Zn", "space_group": "P4/mmm", "property": "orbital make-up of the electronic states", "method": {"name": "r²SCAN, with Löwdin's projections of the states", "program": "our DFT code", "known_error": "In our tests on 61 crystals, our DFT code and VASP agreed within 0.05 eV on a centre and 1 point on a share nine times in ten, but another choice of orbitals often changes a share by 10 to 60% of itself, and typically moves a centre by 0.1 eV, or by 0.3 for an early metal's d and 0.7 for a metal's p."}, "notes": ["Our DFT code projects the states on free atoms' orbitals, made orthogonal by Löwdin's method, and our own script averages over energy, so counts and shares are approximate.", "A shell's centre is the mean energy of the middle 80% of its filled states, over all its element's atoms, and its marks are the means around their 10% and 90% points. Its count includes its share of the bonds, so a formally empty shell has one too.", "In our tests against measurement (in arXiv:1505.05245 and arXiv:2007.11150), r²SCAN put the d states of Zn and Cd 1.6 to 3.2 eV too high.", "Energies are from the Fermi level, and states are counted down to −12 eV, or −17 for Sc 3d and Zn 3d. A shell may have gaps between its marks, so its centre is a mean and needn't be a level. Weight in a distant band can pull a mark far out, and the centre too.", "Densities of states are of both spins, and are converged to about 5%, except beside narrow peaks and in dips. Those at the Fermi level are averaged over about 0.1 eV, so beside a steep edge they take in its tail.", "The rest of the states lies in shells that aren't named, such as most elements' outer s, or in no orbital, as between the atoms. Most metals' empty p shells aren't projected on, so their neighbours' counts and shares take in part of that weight.", "The d shell of Sc is wide enough to take in part of the neighbours' states, so its weight in the filled states and at the Fermi level can be too high."], "structure": {"cell": {"a": 3.392, "c": 13.594}, "sites": [["Sc", "2g", 0, 0, 0.1266], ["Sc", "2g", 0, 0, 0.3808], ["Ag", "1c", 0.5, 0.5, 0], ["Ag", "2h", 0.5, 0.5, 0.255], ["Zn", "1d", 0.5, 0.5, 0.5]], "relaxed_in": "r²SCAN", "starting_structure": "a calculated one from the Alexandria database"}, "values": {"filled_shells": {"Sc 3d": {"electrons_per_atom": 1.9, "centre_eV": -1.7, "lower_mark_eV": -5.3, "upper_mark_eV": -0.2}, "Ag 4d": {"electrons_per_atom": 9.7, "centre_eV": -5.38, "lower_mark_eV": -5.8, "upper_mark_eV": -4.7}, "Zn 3d": {"electrons_per_atom": 9.9, "centre_eV": -7.23, "lower_mark_eV": -7.3, "upper_mark_eV": -7.1}}, "states_at_the_fermi_level_per_eV_per_atom": 0.66, "mean_states_per_eV_per_atom_in_ranges_from_the_fermi_level": {"−1.5 to 0 eV": 0.6, "−0.3 to 0 eV": 0.66, "0 to 0.3 eV": 0.79, "0 to 1.5 eV": 1.07}, "shares_at_the_fermi_level_percent": {"Sc 3d": 69, "Ag 4d": 3, "the rest": 28}, "states_at_the_fermi_level_per_eV_per_atom_of_its_element": {"Sc 3d": 0.9, "Ag 4d": 0.057, "Zn 3d": 0.017}}, "ground_state": {"method": "r²SCAN", "program": "our DFT code", "energy_above_hull_meV_per_atom": 0, "magnetic_order": "none"}, "notes_on_the_results": {"notes": ["Within 1.5 eV of the Fermi level the density of states, per eV and atom and averaged over about 0.1 eV, is highest (1.79) at +0.50 eV. It stays above half of that from +0.23 to +0.68 eV. Within 1.5 eV of the Fermi level it is lowest (0.28) at +0.85 eV."]}, "run_times": {"this_property": ["Our DFT code, r²SCAN single point with density of states (8 atoms, 363 k-points, 1,805-point k-mesh for the density of states): 15 s on 16 vCPUs (AMD EPYC)."]}}